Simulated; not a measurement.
{"subject": "A step of wet etching: the Si–O bond of Si(OH)₃–OPO(OH)₂, attacked in water by HO₂⁻, keeping its O–O bond, with 3 further water molecules", "context": "The cluster is a free molecule that stands for one site of phosphosilicate glass, with no lattice to hold it. The etchant is met in the SC-1 clean. Clusters and etchants are crossed systematically, so this needn't be a workable etch, and one step's rate isn't a film's etch rate.", "cluster_smiles": "O=P(O)(O)[O:2][Si:1](O)(O)O", "etchant_smiles": "[O-:3]O", "numbered_atoms": "1 is the centre, 2 leaves it, and 3 or an atom like it attacks. Protons on N, O, S and halogens are free to move, so the names are of the starting forms.", "total_charge": -1, "method": {"search": "A learned potential (OrbMol-v2), with a correction for the solvent that we fitted to DFT, searched at random for the complexes, intermediates and saddles, with protons passing directly or by way of the other molecules. It kept only paths on which the named etchant breaks the named bond, though a water may bind the centre too, and which leave the cluster's other bonds whole. So an attack by another of the molecules, on another bond or on a capping group may be faster. Most of that search ran on a quicker network that we taught to copy the potential, which then refined the lowest. All structures are closed shells, so no path by way of radicals, or of the solid's own electrons and holes, was searched.", "structures_and_vibrations": "B3LYP-D4 in PySCF, in a C-PCM continuum of water with SMD's radii (but at least 2 Å for metals), then converged the lowest candidates, followed each saddle downhill to both its ends by relaxations in short steps, and gave the vibrations, by differences of its forces. Its basis is def2-SVP on H to F, and def2-TZVP on heavier atoms without the main groups' f functions, with diffuse functions on N, chalcogens and halogens. Every structure, vibration and energy here is from DFT or beyond. ", "energies": "Final energies are single points by PySCF, in the def2-TZVPD basis with density fitting, in SMD's continuum of water at 25 °C, with SMD18's radii for Br and I and at least 2 Å for each metal. Elements past Kr have def2's scalar-relativistic core potentials, and there is no other relativity, no spin–orbit coupling and no counterpoise correction. The second continuum is C-PCM, with 1.2 times the van der Waals radii (1.32 Å for H, and at least 2.4 Å for metals) and no surface tensions. The values in a vacuum are on the same structures. There most ions with two or more negative charges don't bind their last electrons, which only the basis holds in. CCSD(T) is a composite estimate of its basis limit in a vacuum, with ωB97M-V's solvation energy added: Hartree–Fock in quadruple zeta, MP2's correlation extrapolated from triple and quadruple zeta (both by PySCF), and Psi4's DLPNO-CCSD(T) less its local MP2 in triple zeta, with its normal cut-offs, but for a tight one on pairs and looser ones on triples. The bases are jun-cc-pV(n+d)Z for H, B to F and Al to Cl, cc-pwCVnZ for the d block, and aug-cc-pwCVnZ less its highest diffuse shell for the heavier p block, with core potentials from Cu on. The d block's outer cores and the heavier p block's d shells are correlated, and other cores are frozen. On 14 small reactions of ours, the local approximation was 0.014 eV (0.6% of their mean size) from canonical CCSD(T) on average, and at most 0.04 eV (3%), and bound every complex a little too weakly.", "charges_and_bond_orders": "Charges, Wiberg's bond orders (both in intrinsic atomic orbitals) and frontier levels are ωB97M-V's in SMD. Atoms are numbered by their lines in that point's own structure, and angles are in degrees.", "free_energies": "A free energy adds to each method's energy the zero-point and thermal terms of a rigid rotor and harmonic oscillator, with Grimme's free-rotor entropy for soft modes, at 1 mol/L. Each state is the lowest arrangement that was found for it, with no symmetry number or entropy of conformers, so values are for one bond. Changes of conformer and of hydrogen bonds, the moves of protons away from an intermediate's centre or within the reactants' and products' complexes, and a metal's uptake of water are all taken to be fast.", "barriers_and_rates": "The barrier is the largest rise in free energy along the path, from the separate reactants, their complex, or any intermediate that is reached before that rise's top. B3LYP-D4, with estimated thermal terms, judges which minima off the path are so reached. But where such a minimum seemed deep enough to raise the barrier, and its way in lay within about 30 kJ/mol of that top, ωB97M-V at 25 °C settles it for all methods. Every method's barrier is along the path that is lowest by ωB97M-V, which needn't be its own lowest. Rates are Eyring's, with no tunnelling or recrossing. The continuum is that of pure water at 25 °C at every temperature, which is a rough stand-in for a hot or concentrated bath, and its own entropy is counted in the energy. Bringing molecules together costs a gas's entropy here, so a barrier from the separate reactants probably grows too fast with temperature, by roughly 15 kJ/mol in 100 K, and these rates give no reliable activation energy."}, "known_errors": "These calculations missed their check against measurements, in every method. On 31 measured rates of molecules in water, ωB97M-V's barriers are 13 kJ/mol (17%) off on average, which is over a hundredfold in rate. It orders 49 of 53 clearly different pairs of molecules' rates rightly, but its differences are about as far off as the measured ones are large. Against 19 etch rates of Si, Ge and their compounds, each taken as one site's barrier, it's 27 kJ/mol (30%) off, and orders only 16 of 21 clear pairs rightly, so it doesn't predict selectivities. Its 22 activation energies are 30 kJ/mol (51%) too low on average. No molecule tested an oxidation, fluoride's attack on Si, or any bond of Si or Ge but Si–O, and nothing tested HfO₂, ZrO₂, a low-k film or any III–V compound but AlN. For Si–O bonds, ωB97M-V's barriers are 13 kJ/mol (19%) too high on average for four methylsiloxanes with H₃O⁺ and OH⁻, but 30 (30%) too low against six etch rates of silica. In our own tests, three new searches in place of the one, with an earlier and less thorough way of following them up, moved 102 barriers by 4 kJ/mol (6%) on average, 13 of them by over 10, and by at most 26. Converging and vibrating the structures again in a triple-zeta basis on every atom moved 21 smaller cases' barriers by 1.2 kJ/mol (1.4%) on average, and by at most 4. The forces leave out the grid's response. Adding it, on a finer grid, moved 34 structures' free energies by 0.3 kJ/mol on average (0.4% of a typical barrier), and by at most 3.", "separate_reactants": {"about": "The zero of every level is the cluster alone at 1 mol/L, and the etchant together with its waters at 1 mol/L, each in the continuum. The etchant's waters are arranged as in a further search, for forms with fewer hydrogen bonds, whose softer vibrations lower the free energy. ", "cluster": {"centre": "Si6", "centre's_charge": 1.98, "centre's_neighbours": [{"atoms": "Si6–O5", "group": "O(P), which leaves", "length_ang": 1.662, "bond_order": 0.63, "charge": -0.98, "hydrogen_bonds_accepted": 0}, {"atoms": "Si6–O7", "group": "OH", "length_ang": 1.619, "bond_order": 0.78, "charge": -0.9, "hydrogen_bonds_accepted": 0, "angle_from_the_leaving_atom": 111}, {"atoms": "Si6–O8", "group": "OH", "length_ang": 1.632, "bond_order": 0.75, "charge": -0.9, "hydrogen_bonds_accepted": 1, "angle_from_the_leaving_atom": 101}, {"atoms": "Si6–O9", "group": "OH", "length_ang": 1.617, "bond_order": 0.79, "charge": -0.9, "hydrogen_bonds_accepted": 0, "angle_from_the_leaving_atom": 110}], "highest_filled_eV": -11.441, "lowest_empty_eV": 0.511}, "etchant_with_its_waters": {"molecules": "HO₂⁻ + 3 H₂O", "highest_filled_eV": -8.871, "imaginary_modes_counted_as_real_per_cm": ["54i"]}}, "mechanism": "associative: the centre takes a new group, and the bond breaks afterwards", "lowest_path_found": [{"point": "the reactants' complex", "molecules": "SiH₄PO₇⁻ + H₂O₂ + 3 H₂O", "free_energy_at_25_C_kJ_per_mol": {"ωB97M-V": -77.3, "PBE0-D3(BJ)": -85.7, "r²SCAN-D4": -85.4, "LC-ωPBE-D3(BJ)": -75.4, "ωB97M-V in C-PCM": -84.3}, "energy_without_thermal_terms_by_ωB97M-V_kJ_per_mol": -166.4, "centre": "Si6", "centre's_charge": 1.95, "centre's_neighbours": [{"atoms": "Si6–O5", "group": "O(P), which leaves", "length_ang": 1.649, "bond_order": 0.67, "charge": -1.0, "hydrogen_bonds_accepted": 0}, {"atoms": "Si6–O7", "group": "OH", "length_ang": 1.62, "bond_order": 0.79, "charge": -0.94, "hydrogen_bonds_accepted": 0, "angle_from_the_leaving_atom": 111}, {"atoms": "Si6–O8", "group": "OH", "length_ang": 1.628, "bond_order": 0.78, "charge": -0.94, "hydrogen_bonds_accepted": 0, "angle_from_the_leaving_atom": 109}, {"atoms": "Si6–O9", "group": "OH", "length_ang": 1.635, "bond_order": 0.75, "charge": -0.92, "hydrogen_bonds_accepted": 0, "angle_from_the_leaving_atom": 108}]}, {"point": "saddle 1", "what": "Between the two ends of its descents, Si6–O10 forms, H23 moves from O13 to O3 and H24 moves from O10 to O13.", "unstable_mode_per_cm": "211i", "that_mode_mostly_changes": ["O10–H24", "O3–H23", "O13–H24"], "free_energy_at_25_C_kJ_per_mol": {"ωB97M-V": -13.2, "PBE0-D3(BJ)": -20.2, "r²SCAN-D4": -29.4, "LC-ωPBE-D3(BJ)": -14.4, "ωB97M-V in C-PCM": -14.5}, "energy_without_thermal_terms_by_ωB97M-V_kJ_per_mol": -102.4, "centre": "Si6", "centre's_charge": 1.87, "centre's_neighbours": [{"atoms": "Si6–O5", "group": "O(P), which leaves", "length_ang": 1.687, "bond_order": 0.61, "charge": -0.99, "hydrogen_bonds_accepted": 0}, {"atoms": "Si6–O7", "group": "OH", "length_ang": 1.664, "bond_order": 0.73, "charge": -0.92, "hydrogen_bonds_accepted": 0, "angle_from_the_leaving_atom": 111}, {"atoms": "Si6–O8", "group": "OH", "length_ang": 1.671, "bond_order": 0.7, "charge": -0.92, "hydrogen_bonds_accepted": 0, "angle_from_the_leaving_atom": 117}, {"atoms": "Si6–O9", "group": "OH", "length_ang": 1.735, "bond_order": 0.59, "charge": -0.9, "hydrogen_bonds_accepted": 1, "angle_from_the_leaving_atom": 97}, {"atoms": "Si6–O10", "group": "O(O)", "length_ang": 1.913, "bond_order": 0.41, "charge": -0.48, "hydrogen_bonds_accepted": 1, "angle_from_the_leaving_atom": 91}], "other_changing_bonds": [{"atoms": "O3–H23", "length_ang": 1.417, "bond_order": 0.25}, {"atoms": "O10–H24", "length_ang": 1.331, "bond_order": 0.31}, {"atoms": "O13–H23", "length_ang": 1.067, "bond_order": 0.58}, {"atoms": "O13–H24", "length_ang": 1.111, "bond_order": 0.52}]}, {"point": "intermediate 1", "what": "an adduct", "molecules": "SiH₆PO₉⁻ + 3 H₂O", "free_energy_at_25_C_kJ_per_mol": {"ωB97M-V": -42.0, "PBE0-D3(BJ)": -37.7, "r²SCAN-D4": -43.7, "LC-ωPBE-D3(BJ)": -36.1, "ωB97M-V in C-PCM": -50.5}, "energy_without_thermal_terms_by_ωB97M-V_kJ_per_mol": -130.3, "centre": "Si6", "centre's_charge": 1.86, "centre's_neighbours": [{"atoms": "Si6–O5", "group": "O(P), which leaves", "length_ang": 1.815, "bond_order": 0.47, "charge": -0.99, "hydrogen_bonds_accepted": 0}, {"atoms": "Si6–O7", "group": "OH", "length_ang": 1.662, "bond_order": 0.73, "charge": -0.94, "hydrogen_bonds_accepted": 0, "angle_from_the_leaving_atom": 90}, {"atoms": "Si6–O8", "group": "OH", "length_ang": 1.691, "bond_order": 0.65, "charge": -0.88, "hydrogen_bonds_accepted": 1, "angle_from_the_leaving_atom": 88}, {"atoms": "Si6–O9", "group": "OH", "length_ang": 1.679, "bond_order": 0.68, "charge": -0.89, "hydrogen_bonds_accepted": 1, "angle_from_the_leaving_atom": 87}, {"atoms": "Si6–O10", "group": "O(O)", "length_ang": 1.793, "bond_order": 0.53, "charge": -0.59, "hydrogen_bonds_accepted": 0, "angle_from_the_leaving_atom": 176}]}, {"point": "saddle 2", "what": "Between the two ends of its descents, Si6–O5 breaks.", "unstable_mode_per_cm": "133i", "that_mode_mostly_changes": ["O5–Si6"], "free_energy_at_25_C_kJ_per_mol": {"ωB97M-V": -29.3, "PBE0-D3(BJ)": -26.2, "r²SCAN-D4": -30.7, "LC-ωPBE-D3(BJ)": -22.7, "ωB97M-V in C-PCM": -32.4}, "energy_without_thermal_terms_by_ωB97M-V_kJ_per_mol": -114.7, "centre": "Si6", "centre's_charge": 1.89, "centre's_neighbours": [{"atoms": "Si6–O5", "group": "O(P), which leaves", "length_ang": 2.229, "bond_order": 0.25, "charge": -1.04, "hydrogen_bonds_accepted": 0}, {"atoms": "Si6–O7", "group": "OH", "length_ang": 1.646, "bond_order": 0.74, "charge": -0.91, "hydrogen_bonds_accepted": 0, "angle_from_the_leaving_atom": 82}, {"atoms": "Si6–O8", "group": "OH", "length_ang": 1.64, "bond_order": 0.76, "charge": -0.92, "hydrogen_bonds_accepted": 0, "angle_from_the_leaving_atom": 88}, {"atoms": "Si6–O9", "group": "OH", "length_ang": 1.662, "bond_order": 0.7, "charge": -0.9, "hydrogen_bonds_accepted": 1, "angle_from_the_leaving_atom": 83}, {"atoms": "Si6–O10", "group": "O(O)", "length_ang": 1.722, "bond_order": 0.58, "charge": -0.58, "hydrogen_bonds_accepted": 0, "angle_from_the_leaving_atom": 173}]}, {"point": "the products' complex", "molecules": "SiH₄O₅ + H₂PO₄⁻ + 3 H₂O", "free_energy_at_25_C_kJ_per_mol": {"ωB97M-V": -58.4, "PBE0-D3(BJ)": -64.1, "r²SCAN-D4": -69.0, "LC-ωPBE-D3(BJ)": -53.1, "ωB97M-V in C-PCM": -67.0}, "energy_without_thermal_terms_by_ωB97M-V_kJ_per_mol": -147.3, "centre": "Si6", "centre's_charge": 1.94, "centre's_neighbours": [{"atoms": "Si6–O5", "group": "O(P), which leaves", "length_ang": 3.61, "bond_order": 0, "charge": -1.03, "hydrogen_bonds_accepted": 2}, {"atoms": "Si6–O7", "group": "OH", "length_ang": 1.613, "bond_order": 0.81, "charge": -0.94, "hydrogen_bonds_accepted": 0}, {"atoms": "Si6–O8", "group": "OH", "length_ang": 1.622, "bond_order": 0.78, "charge": -0.94, "hydrogen_bonds_accepted": 0}, {"atoms": "Si6–O9", "group": "OH", "length_ang": 1.629, "bond_order": 0.77, "charge": -0.91, "hydrogen_bonds_accepted": 0}, {"atoms": "Si6–O10", "group": "O(O)", "length_ang": 1.691, "bond_order": 0.62, "charge": -0.55, "hydrogen_bonds_accepted": 1}]}], "barrier": {"at_25_C_kJ_per_mol": {"ωB97M-V": 64.1, "PBE0-D3(BJ)": 65.5, "r²SCAN-D4": 56.0, "LC-ωPBE-D3(BJ)": 61.0, "ωB97M-V in C-PCM": 69.8}, "range_over_the_methods_kJ_per_mol": 13.8, "that_range_as_percent_of_ωB97M-V's_barrier": 22, "by_ωB97M-V_it_runs": "from the reactants' complex to saddle 1", "its_parts_by_ωB97M-V_kJ_per_mol": {"energy_in_a_vacuum": 72.3, "the_continuum": -8.3, "zero_point_energy": -6.5, "thermal_enthalpy": -4.9, "minus_T_times_entropy": 11.4}, "the_same_rise_by_the_structures'_B3LYP-D4_kJ_per_mol": 71.7}, "rates": [{"celsius": 25, "barrier_by_ωB97M-V_kJ_per_mol": 64.1, "log10_of_the_rate_per_second_with_1_mol_per_L_of_etchant": {"ωB97M-V": 1.6, "PBE0-D3(BJ)": 1.3, "r²SCAN-D4": 3.0, "LC-ωPBE-D3(BJ)": 2.1, "ωB97M-V in C-PCM": 0.6}, "log10_of_the_dilute_rate_constant_from_the_separate_reactants_by_ωB97M-V_L_per_mol_s": "so high that the reactants' meeting would limit it"}, {"celsius": 80, "barrier_by_ωB97M-V_kJ_per_mol": 65.9, "log10_of_the_rate_per_second_with_1_mol_per_L_of_etchant": {"ωB97M-V": 3.1, "PBE0-D3(BJ)": 2.9, "r²SCAN-D4": 4.3, "LC-ωPBE-D3(BJ)": 3.6, "ωB97M-V in C-PCM": 2.3}}], "net_reaction": {"about": "That bond's reaction with the neutral reagent, between separate molecules in the continuum with no explicit water, each at 1 mol/L but for water, which is pure. Against eight measured equilibria, ωB97M-V's net reactions are 28 kJ/mol (109%) too favourable for the four in which HF replaces a borate's OH, and 6 (47%) off on average for the rest.", "smiles": "O=P(O)(O)O[Si](O)(O)O + OO >> O=P(O)(O)O + OO[Si](O)(O)O", "free_energy_at_25_C_kJ_per_mol": {"ωB97M-V": 16.4, "PBE0-D3(BJ)": 18.2, "r²SCAN-D4": 13.4, "LC-ωPBE-D3(BJ)": 20.6, "CCSD(T)": 17.0, "ωB97M-V in C-PCM": 17.2}, "energy_without_thermal_terms_by_ωB97M-V_kJ_per_mol": 26.0}, "starts_in_the_search": 10094, "series": ["Si(OH)₃ bound to a glass's dopant through O, in which what changes is the group that leaves", "Si(OH)₃–OPO(OH)₂ with each etchant"], "structures_ang": {"the separate cluster": ["O -0.582 2.115 -0.240", "P 0.172 1.199 -1.285", "O 1.062 1.993 -2.139", "O -0.923 0.339 -2.044", "O 0.894 0.078 -0.455", "Si 0.481 -0.945 0.788", "O 0.092 -2.417 0.239", "O -0.746 -0.121 1.479", "O 1.769 -1.212 1.728", "H -0.997 1.615 0.496", "H -1.496 0.835 -2.657", "H -0.673 -2.530 -0.346", "H -1.244 -0.471 2.234", "H 2.190 -0.479 2.203"], "the reactants' complex": ["O 2.712 0.249 0.599", "P 1.173 0.627 0.682", "O 0.690 1.159 -0.650", "O 0.965 1.501 1.880", "O 0.487 -0.800 0.932", "Si -0.966 -1.573 0.831", "O -2.075 -0.869 1.777", "O -1.422 -1.631 -0.731", "O -0.796 -3.068 1.470", "O -2.359 1.787 1.645", "O -1.415 2.543 2.427", "O 0.550 -0.827 -2.414", "O -1.693 2.362 -0.840", "O 3.109 -1.357 -1.473", "H -0.787 1.950 -0.810", "H -0.532 2.110 2.222", "H 0.604 0.027 -1.903", "H -0.755 -1.409 -1.430", "H -0.322 -3.739 0.955", "H 2.229 -1.303 -1.916", "H -2.172 0.121 1.748", "H 0.358 -0.589 -3.334", "H -1.541 3.306 -0.997", "H -2.167 2.072 0.698", "H 3.199 -2.283 -1.198", "H 2.924 -0.367 -0.169"], "saddle 1": ["O 2.832 -0.445 -0.472", "P 1.640 0.589 -0.273", "O 1.015 0.893 -1.626", "O 2.184 1.763 0.489", "O 0.577 -0.148 0.634", "Si -0.821 -1.088 0.550", "O -1.485 -1.309 2.060", "O -1.456 -1.381 -0.967", "O -0.032 -2.634 0.568", "O -1.893 0.483 0.348", "O -1.990 1.296 1.533", "O 0.089 2.973 1.679", "O -1.261 1.868 -1.554", "O 1.992 -2.828 -1.195", "H -1.768 1.616 -2.344", "H -1.168 1.874 1.524", "H -1.910 -0.502 2.398", "H -1.164 -2.220 -1.352", "H 0.347 -2.877 1.425", "H 1.210 -2.844 -0.578", "H 0.898 2.587 1.248", "H -0.106 3.779 1.177", "H -0.268 1.494 -1.665", "H -1.629 1.267 -0.695", "H 1.617 -2.859 -2.088", "H 2.549 -1.348 -0.823"], "intermediate 1": ["O 3.770 0.094 -0.155", "P 2.435 0.266 -0.795", "O 2.145 1.793 -1.133", "O 2.400 -0.519 -2.166", "O 1.256 -0.229 0.046", "Si -0.328 0.261 0.786", "O 0.255 -0.121 2.295", "O -0.122 1.793 0.101", "O -1.056 -0.891 -0.196", "O -1.839 0.728 1.631", "O -2.783 1.388 0.745", "O -0.087 -1.110 -2.718", "O 3.024 -0.676 2.476", "O -3.855 -1.030 -0.010", "H 1.243 2.041 -0.764", "H 1.453 -0.732 -2.465", "H 1.209 -0.356 2.330", "H -0.896 2.372 0.163", "H -2.023 -1.009 -0.095", "H -3.340 0.634 0.438", "H -0.533 -0.440 -3.257", "H -0.497 -1.036 -1.814", "H 3.450 -0.092 3.122", "H 3.381 -0.392 1.604", "H -4.304 -1.567 0.663", "H -4.357 -1.169 -0.829"], "saddle 2": ["O -2.548 1.169 0.133", "P -1.230 0.460 0.157", "O -0.193 1.074 -0.896", "O -0.580 0.728 1.587", "O -1.248 -1.021 -0.160", "Si 0.314 -2.507 -0.727", "O -0.966 -3.206 -1.489", "O 1.134 -1.276 -1.435", "O 0.456 -2.662 0.921", "O 1.369 -3.787 -1.189", "O 2.695 -3.571 -0.649", "O 0.161 3.650 -0.627", "O -2.423 3.876 0.186", "O 1.811 -0.387 1.950", "H 0.003 2.063 -0.793", "H 0.338 0.340 1.715", "H -1.782 -2.689 -1.417", "H 0.788 -0.366 -1.339", "H -0.274 -2.237 1.397", "H 3.155 -3.139 -1.392", "H -0.743 3.866 -0.278", "H 0.774 3.868 0.092", "H -2.534 2.890 0.215", "H -2.553 4.174 1.099", "H 2.479 -0.031 1.343", "H 1.599 -1.277 1.598"], "the products' complex": ["O -0.622 -0.807 1.862", "P -1.444 -1.329 0.715", "O -2.488 -0.222 0.224", "O -2.412 -2.446 1.326", "O -0.688 -1.871 -0.475", "Si 0.550 1.308 -1.653", "O 1.774 1.410 -0.608", "O 0.249 -0.156 -2.282", "O 0.907 2.390 -2.818", "O -0.929 1.674 -0.919", "O -0.868 2.906 -0.157", "O 2.028 -0.443 1.239", "O 1.894 -2.768 -0.285", "O -0.549 1.879 2.255", "H -2.032 0.543 -0.215", "H -2.917 -2.948 0.663", "H 1.880 0.711 0.110", "H -0.107 -0.851 -1.658", "H 0.268 2.538 -3.531", "H -0.739 2.551 0.779", "H 2.186 -1.263 0.718", "H 1.097 -0.561 1.547", "H 2.262 -2.682 -1.177", "H 0.942 -2.517 -0.379", "H 0.347 2.058 2.577", "H -0.588 0.895 2.141"]}, "run_times": ["search by a learned potential (OrbMol-v2) plus a model of solvation (26 atoms): 1,205 s on 32 vCPUs (AMD EPYC).", "convergence of saddles, with the descents to their ends, by B3LYP-D4 in C-PCM water, in PySCF, 2 runs (26 atoms): 894 to 1,109 s each on 8 vCPUs (Intel Xeon).", "relaxation of the lowest candidates by B3LYP-D4 in C-PCM water, in PySCF, 4 runs (14 to 26 atoms): 173 to 572 s each on 8 vCPUs (Intel Xeon).", "vibrations by B3LYP-D4 in C-PCM water, in PySCF, 5 runs (26 atoms): 555 to 879 s each on 32 vCPUs (AMD EPYC, Intel Xeon).", "search by a learned potential (OrbMol-v2) plus a model of solvation, 2 runs (12 to 14 atoms): 189 to 329 s each on 16 vCPUs (AMD EPYC).", "vibrations by B3LYP-D4 in C-PCM water, in PySCF (14 atoms): 196 s on 16 vCPUs (AMD EPYC).", "relaxation of the lowest candidates by B3LYP-D4 in C-PCM water, in PySCF, 4 runs (4 to 12 atoms): 19 to 139 s each on 4 vCPUs (AMD EPYC).", "vibrations by B3LYP-D4 in C-PCM water, in PySCF, 4 runs (4 to 12 atoms): 13 to 170 s each on 4 vCPUs (AMD EPYC).", "search by a learned potential (OrbMol-v2) plus a model of solvation, 3 runs (4 to 10 atoms): 60 to 228 s each on 4 vCPUs (AMD EPYC).", "def2-TZVPD single points in PySCF, in four functionals in SMD water, and in ωB97M-V also in C-PCM and a vacuum, 5 runs (26 atoms): 509 to 705 s each on 8 vCPUs (AMD EPYC, Intel Xeon).", "def2-TZVPD single points in PySCF, in four functionals in SMD water, and in ωB97M-V also in C-PCM and a vacuum, 5 runs (4 to 14 atoms): 22 to 249 s each on 4 vCPUs (AMD EPYC, Intel Xeon)."]}